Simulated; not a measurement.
{"title": "On chlorinated monoclinic HfO₂(-111), with 9.2 Cl per nm², one Hf atom takes 2 NH₃", "sort": "ligand addition", "process": "A model of a step in thermal atomic layer etching. Materials and reagents are varied systematically, so this pair needn't be a known or workable etch.", "surface": "chlorinated monoclinic HfO₂(-111), with 9.2 Cl per nm². The reacting atom is one of the top Hf atoms, chosen for its bonds to Cl. As prepared it has 4 O and 3 Cl as neighbours, of which no Cl is terminal. But the starting surface here is a rebuilt form that a search found, 0.76 eV below the prepared one in r²SCAN+rVV10, in which the Hf atom has already come out onto the surface, 3.2 Å from its site, and has 5 Cl and 1 O as neighbours. Some O and Cl have also changed sites.", "notation": "Each energy is that of its equation's right side less the left, so it's negative where energy is released. What isn't in square brackets is a gas.", "series": [{"series": "On chlorides, heavier halides and chlorinated surfaces, a metal atom takes 2 NH₃", "what_changes": "the surface", "here": "chlorinated monoclinic HfO₂(-111), with 9.2 Cl per nm²"}, {"series": "On surfaces of HfO₂ that end in a halide, a metal atom takes 2 NH₃", "what_changes": "the face or the site", "here": "chlorinated monoclinic HfO₂(-111), with 9.2 Cl per nm²"}, {"series": "On chlorinated monoclinic HfO₂(-111), with 9.2 Cl per nm², one Hf atom takes 2 of a neutral base", "what_changes": "the ligand", "here": "NH₃"}, {"series": "On chlorinated monoclinic HfO₂(-111), with 9.2 Cl per nm², one Hf atom takes one NH₃ after another", "what_changes": "their number", "here": 2}], "method": {"slab": "The slab was cut from the bulk crystal, with 3 trilayers, of which the lowest is held. Some of the top layer's O were each exchanged for two Cl, at places that were sought with the learned potential PET-MAD and ranked in r²SCAN+rVV10. Its back has the same ending, which is held too. For this record DFT relaxed all but the 42 held atoms of the slab's 120 (Hf₃₆O₆₀Cl₂₄), in a periodic cell of 11.87 by 12.09 Å at 114° (1.31 nm²) that is 30 Å high.", "dft": "Plane-wave PAW DFT in our DFT code, with a cutoff of 570 eV (around which the plane waves fade out), the Γ point alone, Gaussian smearing of 0.02 eV and a dipole correction. Each gas is one molecule in a box, at the same cutoff. Structures were converged on r²SCAN+rVV10's own forces, to 0.03 eV/Å unless a doubt says otherwise, by our optimiser, in which a learned potential only chooses the next point. Each energy is then a single point with a search for lower electronic states, magnetic ones included. The values in HSE06-D3(BJ), rev-vdW-DF2, RPBE and ωB97M-V are such single points on r²SCAN+rVV10's structures, and not those methods' own minima or saddles. RPBE has no dispersion term, so can put a state that dispersion binds, as it does a large adsorbed molecule, far too high.", "search": "Each changed surface was searched with the potential PET-MAD-S 1.6, learned from r²SCAN without spin, with D3(BJ) added, in 288 to 528 relaxations from random starts, short hot dynamics, ligands placed anew and hops of anions. Only forms in which every ligand is whole and bonded to the reacting atom, and no other metal atom has moved by over 1.6 Å, were counted. Those counts include a deeper search, from new starts and with more moves of anions, for the starting surface, the surface with 1 NH₃ on its Hf atom, the surface with 2 NH₃ on its Hf atom and the surface without its Hf atom and 4 Cl. The prepared surface stays the start unless DFT puts another form over 0.1 eV lower. The vacancy was also searched without the limit on moves, which gained 0.1 eV at most. More starts were then made from these states' forms and their relatives' (with other ligands, or more or fewer, on this slab or a like one), and most were first relaxed and ranked with a second learned potential. Such a start led DFT to the given form of [the starting surface] and [the surface with 1 NH₃ on its Hf atom]. This record's counts and times leave out that ranking, and the starts that weren't kept. Molecules' shapes and spins were searched with the learned potential OrbMol-v2. DFT relaxed the lowest one or few of each, and its own lowest is given. A lower form may exist."}, "known_errors": ["This sort of step hasn't been checked against measurements on surfaces.", "A search with twice the effort and another seed led DFT to a form of one of the changed surfaces over 0.1 eV lower in 11 of 46 repeated cases (by up to 1.33 eV). Those repeats were made without any deeper search. On halides, slabs with 1.5 to 2.1 times the atoms changed 12 cases' energies by 0.076 eV on average (2.1% of their mean size), and by at most 0.22. VASP, on the same structures and where it found the same total moments, changed 26 cases' energies by 0.035 eV on average (1.3% of their mean size), and by at most 0.18. A finer k-mesh changed 24 cases' energies by 0.007 eV on average (0.2% of their mean size), and by at most 0.08.", "With two or more ligands on the atom, one search alone can miss a far lower form. ", "Molecules and crystals passed our check of the changes between like cases, against measured or tabulated enthalpies, which include the vibrations that these energies lack. r²SCAN+rVV10's mean errors, with their shares of the enthalpies' mean size, were 0.17 eV (5%) for 19 sublimations of halides, 0.10 eV (9%) for 13 gaseous dimers and adducts, 0.31 eV (33%) for 9 gas reactions that each exchange two to four F for Cl (half of it from InF₃ alone) and 0.33 eV (35%) for 4 reactions that form gaseous acetylacetonates. In the first two groups its values mostly lie above the enthalpies. On r²SCAN+rVV10's structures the four shares were 4, 8, 50 and 52% in HSE06-D3(BJ); 11, 10, 39 and 46% in rev-vdW-DF2; 43, 42, 41 and 53% in RPBE; 4, 5, 35 and 24% in ωB97M-V.", "Energies are electronic ones, extrapolated to no smearing, with no zero-point, thermal or entropy terms and no spin–orbit coupling. They hold for this slab and coverage, and the slab's size wasn't varied for this case.", "These are differences between minima. No barrier was calculated, nor any decomposition of the ligands, and each gas is the one written molecule, though some would condense or form larger ones."], "doubts": ["Its Cl are crowded, as close as about 3 Å, so taking one off also releases strain."], "values": [{"quantity": "energy to take up the last ligand", "definition": "[the surface with 1 NH₃ on its Hf atom] + NH₃ → [the surface with 2 NH₃ on its Hf atom]", "eV": {"r²SCAN+rVV10": -0.69, "HSE06-D3(BJ)": -0.6, "rev-vdW-DF2": -0.65, "ωB97M-V": -0.56}}, {"quantity": "energy for the atom to leave with its ligands", "definition": "[the surface with 2 NH₃ on its Hf atom] → [the surface without its Hf atom and 4 Cl] + HfCl₄(NH₃)₂", "eV": {"r²SCAN+rVV10": 1.9, "HSE06-D3(BJ)": 2.12, "rev-vdW-DF2": 1.59, "RPBE": -0.08, "ωB97M-V": 2.0}, "agreement": "The 4 methods with dispersion agree on the sign, and span 0.53 eV, or 28% of r²SCAN+rVV10's value. RPBE, without dispersion, has the opposite sign to r²SCAN+rVV10."}, {"quantity": "energy for the atom to leave as its plain halide", "definition": "[the starting surface] → [the surface without its Hf atom and 4 Cl] + HfCl₄", "eV": {"r²SCAN+rVV10": 2.27, "HSE06-D3(BJ)": 2.53, "rev-vdW-DF2": 1.85, "RPBE": 0.02, "ωB97M-V": 2.51}, "agreement": "The 4 methods with dispersion agree on the sign, and span 0.68 eV, or 30% of r²SCAN+rVV10's value."}, {"quantity": "energy of the whole removal from this site", "definition": "[the starting surface] + 2 NH₃ → [the surface without its Hf atom and 4 Cl] + HfCl₄(NH₃)₂", "eV": {"r²SCAN+rVV10": 0.21, "HSE06-D3(BJ)": 0.55, "rev-vdW-DF2": 0.04, "RPBE": -1.16, "ωB97M-V": 0.41}, "agreement": "The 4 methods with dispersion agree on the sign, and span 0.51 eV, at least twice the size of r²SCAN+rVV10's value. RPBE, without dispersion, has the opposite sign to r²SCAN+rVV10."}], "notes": ["With 2 NH₃, 1 of the surface's own O has changed site. That state's energy includes this, on which the methods can differ much.", "With 2 NH₃, the Hf atom has moved 4.0 Å from its place in the rebuilt surface, and is already partly removed.", "Around the vacancy, 1 of the surface's own O has changed site. That state's energy includes this, on which the methods can differ much."], "states": {"about": "All of these are r²SCAN+rVV10's, unless a key names another method. An atom's number is its place in the cell, and a bonded neighbour is any atom within about 1.3 times the sum of the covalent radii. A slab's gap and edges are those of the whole thin slab at its k-points, surface states and underside included, so they aren't the material's own. Where a molecule has no bound empty level, its LUMO is a state of its box. The dipole is the whole cell's, and is positive where its positive end is on top. Numbers differ from state to state. Positions are those of the reacting atom, its ligands and their bonded neighbours, or of the atoms around a vacancy, with the vacuum along +z.", "each": [{"state": "the starting surface", "formula": "Hf₃₆O₆₀Cl₂₄", "other_starts_relaxed_by_dft_lie_higher_by_eV": [0.72, 0.72, 0.75, 0.76], "bonded_neighbours_Å": {"Hf107": "O104 2.06, Cl109 2.29, Cl110 2.34, Cl120 2.50, Cl114 2.52, Cl116 2.86"}, "bonds_that_tie_it_to_the_surface_Å": {"Hf107": [2.06, 2.5, 2.52, 2.86]}, "bader_charges_e": {"Hf107": 2.5}, "gap_eV": {"r²SCAN+rVV10": 3.55, "HSE06-D3(BJ)": 4.51}, "band_edges_from_the_vacuum_eV": {"r²SCAN+rVV10": {"highest_filled": -7.9, "lowest_empty": -4.36}, "HSE06-D3(BJ)": {"highest_filled": -8.5, "lowest_empty": -4.0}}, "dipole_e_Å": -0.1, "positions_Å": "O104 6.71 9.08 15.71; Hf107 6.29 8.54 17.65; Cl109 7.94 8.76 19.23; Cl110 4.61 7.65 19.00; Cl114 7.03 6.25 16.92; Cl116 3.93 8.69 16.04; Cl120 5.54 10.93 17.63"}, {"state": "the surface with 1 NH₃ on its Hf atom", "formula": "Hf₃₆NH₃O₆₀Cl₂₄", "other_starts_relaxed_by_dft_lie_higher_by_eV": [0.22, 0.32, 0.36, 1.09], "bonded_neighbours_Å": {"Hf107": "O104 2.06, N121 2.29, Cl109 2.33, Cl110 2.38, Cl120 2.51, Cl115 2.74"}, "bonds_that_tie_it_to_the_surface_Å": {"Hf107": [2.06, 2.51, 2.74]}, "ligands'_bonds_to_metal_atoms_Å": ["NH₃: N121–Hf107 2.29"], "rise_from_its_starting_place_Å": 0.33, "bader_charges_e": {"Hf107": 2.54, "N121": -1.22, "sum over the ligands": 0.09}, "gap_eV": {"r²SCAN+rVV10": 3.65, "HSE06-D3(BJ)": 4.64}, "dipole_e_Å": 0.2}, {"state": "the surface with 2 NH₃ on its Hf atom", "formula": "Hf₃₆N₂H₆O₆₀Cl₂₄", "other_starts_relaxed_by_dft_lie_higher_by_eV": [0.23, 0.29, 1.75, 2.22], "bonded_neighbours_Å": {"Hf107": "N121 2.32, N125 2.32, Cl111 2.35, Cl114 2.45, Cl119 2.55, Cl113 2.59, Cl116 2.67"}, "bonds_that_tie_it_to_the_surface_Å": {"Hf107": [2.55, 2.59, 2.67]}, "ligands'_bonds_to_metal_atoms_Å": ["NH₃: N121–Hf107 2.32", "NH₃: N125–Hf107 2.32"], "rise_from_its_starting_place_Å": 1.35, "bader_charges_e": {"Hf107": 2.52, "N121": -1.16, "N125": -1.16, "sum over the ligands": 0.21}, "gap_eV": {"r²SCAN+rVV10": 3.62, "HSE06-D3(BJ)": 4.6}, "band_edges_from_the_vacuum_eV": {"r²SCAN+rVV10": {"highest_filled": -6.84, "lowest_empty": -3.22}, "HSE06-D3(BJ)": {"highest_filled": -7.46, "lowest_empty": -2.86}}, "dipole_e_Å": 0.73, "positions_Å": "Hf107 8.77 5.78 19.00; Cl111 10.26 6.00 20.80; Cl113 10.09 3.88 17.83; Cl114 6.66 6.08 20.20; Cl116 10.62 7.05 17.54; Cl119 7.19 5.79 16.99; N121 8.25 3.72 19.94; H122 9.07 3.17 20.15; H123 7.71 3.17 19.26; H124 7.69 3.83 20.78; N125 8.44 8.07 19.18; H126 9.26 8.64 18.97; H127 8.11 8.29 20.11; H128 7.71 8.38 18.53"}, {"state": "NH₃", "formula": "NH₃", "bader_charges_e": {"N1": -1.05}}, {"state": "the surface without its Hf atom and 4 Cl", "formula": "Hf₃₅O₆₀Cl₂₀", "other_starts_relaxed_by_dft_lie_higher_by_eV": [0.0, 0.34, 0.34, 0.5], "bonded_neighbours_Å": {"Cl115": "Hf94 2.48, Hf101 2.60", "O104": "Hf88 1.93, Hf101 1.98", "Hf101": "O104 1.98, O98 1.98, O77 2.00, O93 2.15, O87 2.29, Cl115 2.60", "Hf94": "O99 2.06, O85 2.11, O82 2.12, O93 2.16, O73 2.22, Cl115 2.48, Cl111 2.68", "Cl108": "Hf59 2.53, Hf89 2.55", "Cl109": "Hf95 2.54, Hf100 2.62", "Hf89": "O105 2.04, O80 2.05, O85 2.20, O83 2.25, O71 2.34, Cl114 2.38, Cl108 2.55", "Hf88": "O104 1.93, O84 2.08, O92 2.14, O79 2.20, O72 2.24, O87 2.26, Cl113 2.69"}, "gap_eV": {"r²SCAN+rVV10": 3.48, "HSE06-D3(BJ)": 4.45}, "dipole_e_Å": 0.34, "positions_Å": "Hf88 2.24 9.04 14.48; Hf89 7.80 5.41 14.71; Hf94 8.46 9.37 14.71; Hf101 5.12 10.62 14.81; O104 3.85 9.27 15.52; Cl108 5.81 6.82 13.96; Cl109 3.71 5.14 16.27; Cl115 6.57 9.03 16.29"}, {"state": "HfCl₄(NH₃)₂", "formula": "HfN₂H₆Cl₄", "other_starts_relaxed_by_dft_lie_higher_by_eV": [0.14], "bonded_neighbours_Å": {"Hf1": "Cl3 2.35, Cl2 2.35, Cl4 2.41, Cl5 2.41, N10 2.38, N6 2.38"}, "bader_charges_e": {"Hf1": 2.5, "Cl2": -0.65, "Cl3": -0.65, "Cl4": -0.68, "Cl5": -0.69, "N6": -1.14, "N10": -1.14}, "homo_lumo_gap_eV": {"r²SCAN+rVV10": 5.3, "HSE06-D3(BJ)": 6.25}, "positions_Å": "Hf1 8.31 8.37 8.44; Cl2 8.76 10.01 10.07; Cl3 9.45 6.47 9.24; Cl4 9.91 9.07 6.78; Cl5 6.08 7.78 9.15; N6 7.08 10.07 7.31; H7 6.11 10.11 7.61; H8 7.10 10.03 6.29; H9 7.53 10.94 7.56; N10 7.64 6.95 6.65; H11 8.44 6.74 6.06; H12 6.89 7.29 6.06; H13 7.31 6.09 7.07"}, {"state": "HfCl₄", "formula": "HfCl₄", "bonded_neighbours_Å": {"Hf1": "Cl5 2.30, Cl4 2.30, Cl2 2.30, Cl3 2.30"}, "bader_charges_e": {"Hf1": 2.39, "Cl5": -0.6}}]}, "run_times": ["r²SCAN+rVV10 relaxation in our DFT code, with the learned potential PET-MAD choosing the steps, 27 runs (115 to 128 atoms): 49 to 241 s each on 16 vCPUs (AMD EPYC, AMD EPYC 9755, Intel Xeon, Intel Xeon 6975P-C).", "r²SCAN+rVV10 single point in our DFT code, with a search for lower electronic states, 27 runs (115 to 128 atoms): 109 to 306 s each on 16 vCPUs (AMD EPYC, AMD EPYC 9755).", "search for low forms with the learned potential PET-MAD and D3(BJ), 6 runs (115 to 128 atoms): 1,210 to 3,514 s each on 16 vCPUs (AMD EPYC, Intel Xeon).", "search for low forms with the learned potential PET-MAD and D3(BJ), 3 runs (115 to 120 atoms): 1,703 to 2,134 s each on 32 vCPUs (AMD EPYC, Intel Xeon).", "rev-vdW-DF2 single point in our DFT code, with a search for lower electronic states, 5 runs (115 to 128 atoms): 59 to 175 s each on 16 vCPUs (AMD EPYC, AMD EPYC 9755).", "RPBE single point in our DFT code, with a search for lower electronic states, 5 runs (115 to 128 atoms): 42 to 152 s each on 16 vCPUs (AMD EPYC, AMD EPYC 9755).", "HSE06-D3(BJ) single point in our DFT code, with a search for lower electronic states, 2 runs (120 to 124 atoms): 22 to 23 s each on one H100.", "ωB97M-V single point in our DFT code, with a search for lower electronic states, 2 runs (120 to 124 atoms): 77 to 86 s each on one H100.", "HSE06-D3(BJ) single point in our DFT code, with a search for lower electronic states, 2 runs (115 to 128 atoms): 547 to 1,178 s each on 16 vCPUs (AMD EPYC, Intel Xeon).", "a run of our DFT code that needed more memory (128 atoms): 4,499 s on 16 vCPUs (Intel Xeon).", "ωB97M-V single point in our DFT code, with a search for lower electronic states (128 atoms): 4,347 s on 32 vCPUs (AMD EPYC 9755).", "search for a molecule's low forms with the learned potential OrbMol-v2, 3 runs (5 to 13 atoms): 9 to 20 s each on 8 vCPUs (AMD EPYC, Intel Xeon).", "r²SCAN+rVV10 relaxation of a molecule in our DFT code, with the learned potential OrbMol-v2 choosing the steps, 4 runs (4 to 13 atoms): 15 to 28 s each on 16 vCPUs (AMD EPYC).", "r²SCAN+rVV10 single point of a molecule in our DFT code, with a search for lower electronic states, 4 runs (4 to 13 atoms): 36 to 85 s each on 8 vCPUs (AMD EPYC).", "rev-vdW-DF2 single point of a molecule in our DFT code, with a search for lower electronic states, 3 runs (4 to 13 atoms): 23 to 45 s each on 8 vCPUs (AMD EPYC).", "RPBE single point of a molecule in our DFT code, with a search for lower electronic states, 3 runs (4 to 13 atoms): 12 to 24 s each on 8 vCPUs (AMD EPYC).", "HSE06-D3(BJ) single point of a molecule in our DFT code, with a search for lower electronic states (4 atoms): 23 s on 8 vCPUs (AMD EPYC).", "ωB97M-V single point of a molecule in our DFT code, with a search for lower electronic states (4 atoms): 68 s on 8 vCPUs (AMD EPYC).", "HSE06-D3(BJ) single point in our DFT code, with a search for lower electronic states (115 atoms): 23 s on one H200.", "ωB97M-V single point in our DFT code, with a search for lower electronic states (115 atoms): 60 s on one H200.", "HSE06-D3(BJ) single point of a molecule in our DFT code, with a search for lower electronic states, 2 runs (5 to 13 atoms): 10 to 12 s each on one H100.", "ωB97M-V single point of a molecule in our DFT code, with a search for lower electronic states, 2 runs (5 to 13 atoms): 16 to 17 s each on one H200.", "ωB97M-V single point in our DFT code, with a search for lower electronic states (115 atoms): 2,744 s on 16 vCPUs (AMD EPYC)."]}